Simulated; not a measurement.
{"formula": "CaMg2I6", "space_group": "C2/m", "property": "refractive index and optical absorption", "method": {"name": "r²SCAN with spin–orbit coupling, by independent particles, with the shift that would give HSE06's gap without the coupling, and without excitons, local fields or phonons", "program": "dft", "known_error": "In our tests it missed 15 measured gaps of compounds of Tl, Pb or Bi by 0.4 eV on average, mostly too low, and eight refractive indices were 4% too high."}, "notes": ["Each transition is smeared by 0.1 eV, which limits how well an onset is placed.", "Local fields would lower the index and the absorption most for light polarised perpendicular to its layers. In our tests on four layered semiconductors, that index less the one within the layers was 0.2 to 0.6 too high, so a large birefringence may be half the real one, and a small one many times too small or of the wrong sign.", "The onsets rest on HSE06's gap, which is too narrow in such halides, and leave out excitons, which lower a real edge and so take back part of that error. In our tests on five, that gap lay from 1.5 eV under the measured edge of absorption to 0.3 above it.", "The remaining notes are on the crystal's structure and ground state.", "The gap of a halide in r²SCAN+rVV10 is typically 25 to 35% too narrow, by our tests.", "With spin–orbit coupling a gap in r²SCAN+rVV10 is usually too narrow, so it needn't be nearer the real one than the gap without."], "caution": "The crystal's structure or ground state is in some doubt; see the notes after the results.", "values": {"refractive_index_at_long_wavelengths": 2.01, "electronic_permittivity": 4.06, "refractive_index_at_589_nm": 2.08, "refractive_index_at_589_nm_by_polarisation": {"at 32° from a": 2.05, "along b": 2.09, "at 47° from c": 2.09}, "birefringence_at_long_wavelengths": 0.035, "birefringence_at_589_nm": 0.042, "abbe_number": 23, "onset_of_direct_absorption_at_1_per_μm_eV": 4.27, "onset_above_band_gap_eV": 0.12, "onset_of_direct_absorption_at_10_per_μm_eV": 5.0, "direct_absorption_at_589_nm_per_μm": 0, "efficiency_of_an_ideal_solar_cell_0.5_μm_thick_by_direct_absorption_percent": 0.0}, "structure": {"cell": {"a": 15.767, "b": 4.245, "c": 10.141, "beta": 105.09}, "sites": [["Ca", "2a", 0, 0, 0], ["Mg", "4i", 0.3315, 0, 0.6624], ["I", "4i", 0.0357, 0, 0.3161], ["I", "4i", 0.3017, 0, 0.3656], ["I", "4i", 0.3533, 0, 0.9594]], "relaxed_in": "r²SCAN+rVV10", "starting_structure": "a calculated one from the Alexandria database"}, "ground_state": {"method": "r²SCAN+rVV10", "program": "dft", "energy_above_hull_meV_per_atom": 11, "magnetic_order": "none"}, "notes_on_the_results": {"notes": ["Every transition is moved up by 0.37 eV, which without the coupling would make the least direct gap 4.48 eV, as in HSE06. The coupling narrows r²SCAN's least direct gap by 0.32 eV, to 3.78 eV, which the shift makes 4.15 eV. It narrows r²SCAN's band gap by 0.32 eV, and the same change turns the 4.47 eV in HSE06 into 4.15 eV.", "Some polarisation reaches 1 per μm at 4.21 eV, and at 4.45 eV all of them do, a spread of 0.24 eV. The first polarisation lies nearly perpendicular to the bc plane and the last at 20° from c, 64° apart.", "Up to 11 eV, the mean ε₂, smoothed by 0.1 eV, has a peak of 8.4 at 7.4 eV.", "Without the coupling, by the same functional and shift, absorption would reach 1 per μm at 4.58 eV, which is 0.11 eV above its band gap of 4.47 eV; the spread between polarisations would be 0.21 eV; the index at 589 nm would be 2.07; the Abbe number would be 23.4; a film's efficiency would be 0.0%.", "The remaining notes are on the crystal's structure and ground state.", "Learned potentials relaxed some other structures of this formula and put them higher, and DFT didn't calculate them, so one may still be lower."]}, "run_times": {"this_property": ["r²SCAN single point, 2 runs (9 atoms): 10 s (36 k-points) and 36 s (120 k-points) on 4 vCPUs (Intel Xeon).", "r²SCAN single point with band energies (9 atoms, 36 k-points, bands at 78 k-points): 9 s on 16 vCPUs (Intel Xeon).", "r²SCAN single point with band energies, 2 runs (9 atoms, 36 k-points): 18 s (bands at 14 k-points) and 21 s (bands at 15 k-points) on 4 vCPUs (Intel Xeon).", "HSE06 single point with band energies (9 atoms, 25 k-points, bands at 7 k-points): 24 s on 16 vCPUs (Intel Xeon).", "r²SCAN+SOC single point with band energies (9 atoms, 36 k-points, with a search for the band edges over many further k-points): 12 s on 16 vCPUs (Intel Xeon).", "r²SCAN+SOC single point with independent-particle optics (9 atoms, 36 k-points, 972-point k-mesh for the optics, 254 bands): 13 min on 16 vCPUs (Intel Xeon).", "r²SCAN single point with independent-particle optics (9 atoms, 36 k-points, 972-point k-mesh for the optics, 127 bands): 38 s on 16 vCPUs (Intel Xeon).", "r²SCAN single point with independent-particle optics (9 atoms, 60 k-points, 127 bands, k·p interpolation between the k-points): 57 s on 4 vCPUs (Intel Xeon).", "Together these used 3.9 vCPU-hours."]}}